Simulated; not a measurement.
{"material": "amorphous Sr₀.₆Sc₀.₄O₁.₂ on 4H-SiC", "family": "amorphous insulators on GaN and silicon carbide", "design": {"channel": "4H-SiC", "host": "Sr", "guest": "Sc", "share": 0.4, "nitrogen": 0}, "what": "one cell of amorphous Sr₀.₆Sc₀.₄O₁.₂", "formula": "Sc18Sr27O54", "method": "Quenched from the melt with the learned potential PET-MAD, which also gave the vibrations, and relaxed with its cell in r²SCAN (our DFT code). The gap with vibrations is from one snapshot, so its difference from the gap at rest is noisy. A gap is at Γ. It passes over one filled level for every 20 anions, and up to as many empty ones that are spread over fewer than ten atoms. Our DFT code is version 0.2.0, and VASP is version 6.6.1, in our patched build r10. PET-MAD gives forces in two ways, as the gradient of its energy and by a quicker direct prediction, which needn't agree with it. This cell was quenched with the gradient, and the glasses in the method's own check against measurements with the direct forces. The optical permittivity is from r²SCAN in VASP.", "check_against_measurements": {"summary": "Barriers for holes were compared with 18 photoemission values from three groups, mostly of simple oxides on GaN. A change of insulator within one group's values was 0.63 eV off, against 1.03 eV for predicting no change, but among the metal oxides alone it was hardly better than predicting no change. Barriers for electrons failed the same check (1.6 eV off, no better than no change), and oxynitrides, the interface's own dipole and the other properties are unchecked.", "properties": {"barrier for holes": {"bar": "missed, with an error in a change of 0.63 eV, where 0.5 was allowed and predicting no change gives 1.03", "least_change_taken_as_resolved": "0.65 eV"}}, "failed": {"barrier for electrons": "an error in a change of 1.63 eV, against a bar of 0.50 and 1.60 for predicting no change"}}, "known_limit": "Against 12 measured cases on GaN and SiC, ten of this method's conduction edges were within about 0.8 eV, as often high as low. MgO's was about 3 eV too low, and that of an oxide of Al and Ti 1.5 eV too high. So a change in the barrier for electrons between insulators was no better than predicting none.", "caveats": ["By our own rule, a cell is partly crystallised if its cations' strongest Bragg peak is over half a perfect crystal's. Glassy ones have 0.15 to 0.4 of it, and some lie between.", "The hybrid's gaps of these glasses can miss those of real films by about 2 eV either way. Silica's is 9.9 eV against a measured 8.9 (Afanas'ev and Stesmans, 2000), and MgO's barriers on GaN are 2.3 eV for holes and 0.1 for electrons, against a measured 1.2 and 2.8 (Supardan and colleagues, 2019)."], "quench_ps": 13.8, "partly_crystallised": false, "density_g_cm3": 3.971, "optical_permittivity_zz": 3.401, "gap_ev": {"r2scan": 3.221, "hse06": 4.194, "dielectric_dependent_pbe0": 5.3, "dielectric_dependent_pbe0_with_vibrations": 5.163}, "cations": {"Sc": {"anions_around": 5.111, "median_bond_angstrom": 2.064}, "Sr": {"anions_around": 5.926, "median_bond_angstrom": 2.534}}, "largest_force_left_ev_angstrom": 0.019, "structure_from_learned_potential": {"lattice_angstrom": [[11.942, 0.0, 0.0], [0.0, 11.942, 0.0], [0.0, 0.0, 11.942]], "sites_fractional": [["Sr", 0.5406, 0.1427, 0.1182], ["Sr", 0.4528, 0.9123, 0.5893], ["O", 0.5344, 0.2707, 0.818], ["Sc", 0.7857, 0.0876, 0.2411], ["Sc", 0.6261, 0.0795, 0.4411], ["O", 0.0394, 0.6132, 0.0565], ["Sr", 0.2979, 0.8637, 0.8783], ["Sc", 0.9371, 0.5183, 0.1397], ["O", 0.752, 0.9832, 0.3637], ["O", 0.6325, 0.2212, 0.5383], ["Sr", 0.27, 0.3383, 0.1701], ["O", 0.8171, 0.7438, 0.6826], ["Sr", 0.4092, 0.6231, 0.2358], ["Sc", 0.1255, 0.6445, 0.9179], ["O", 0.3307, 0.1294, 0.2192], ["O", 0.1515, 0.3198, 0.3536], ["O", 0.2622, 0.7038, 0.0154], ["Sr", 0.1991, 0.8217, 0.4804], ["O", 0.2512, 0.8884, 0.6771], ["O", 0.0005, 0.8682, 0.4957], ["Sc", 0.3349, 0.1192, 0.3876], ["Sr", 0.5514, 0.8745, 0.9916], ["Sr", 0.6648, 0.1188, 0.7341], ["O", 0.5053, 0.4962, 0.861], ["O", 0.9204, 0.353, 0.113], ["O", 0.5252, 0.7768, 0.1624], ["O", 0.3942, 0.2593, 0.4389], ["O", 0.7488, 0.8558, 0.9304], ["Sc", 0.4703, 0.3598, 0.9622], ["O", 0.7777, 0.311, 0.7449], ["Sr", 0.9625, 0.6384, 0.4703], ["O", 0.128, 0.6568, 0.57], ["Sc", 0.7542, 0.3368, 0.5664], ["O", 0.9391, 0.1578, 0.294], ["Sc", 0.7578, 0.5554, 0.3081], ["Sr", 0.5629, 0.3583, 0.3417], ["Sr", 0.7988, 0.8676, 0.5171], ["Sr", 0.1406, 0.4948, 0.6742], ["O", 0.3991, 0.4861, 0.0615], ["Sc", 0.282, 0.3861, 0.4325], ["O", 0.0139, 0.3335, 0.7814], ["O", 0.884, 0.4797, 0.6005], ["Sr", 0.6263, 0.5465, 0.0564], ["Sr", 0.191, 0.2613, 0.8613], ["Sc", 0.7681, 0.0157, 0.9765], ["Sr", 0.453, 0.2949, 0.627], ["O", 0.3318, 0.1701, 0.7241], ["O", 0.889, 0.2231, 0.5558], ["O", 0.2718, 0.7738, 0.2979], ["O", 0.4878, 0.98, 0.7847], ["O", 0.2262, 0.0478, 0.4962], ["O", 0.4062, 0.0052, 0.0218], ["O", 0.8814, 0.1113, 0.0716], ["O", 0.5372, 0.7288, 0.6055], ["O", 0.6036, 0.54, 0.2564], ["O", 0.3659, 0.4482, 0.3119], ["Sr", 0.7858, 0.2794, 0.9685], ["Sc", 0.6368, 0.4128, 0.7917], ["O", 0.1597, 0.961, 0.0947], ["O", 0.6082, 0.4454, 0.6358], ["Sr", 0.6372, 0.8192, 0.7543], ["O", 0.0686, 0.8019, 0.8907], ["O", 0.766, 0.4998, 0.8748], ["O", 0.3634, 0.235, 0.9892], ["Sr", 0.0269, 0.788, 0.6914], ["Sr", 0.862, 0.6921, 0.9147], ["Sr", 0.0387, 0.0028, 0.9261], ["O", 0.2556, 0.5653, 0.8302], ["Sr", 0.4216, 0.5903, 0.6841], ["Sr", 0.1343, 0.7766, 0.1535], ["O", 0.7705, 0.6952, 0.3975], ["O", 0.6545, 0.1772, 0.2888], ["O", 0.2299, 0.0598, 0.88], ["O", 0.6332, 0.0965, 0.9402], ["O", 0.0048, 0.584, 0.8077], ["O", 0.1356, 0.2134, 0.0559], ["O", 0.4685, 0.7297, 0.8736], ["Sc", 0.897, 0.4593, 0.7639], ["Sc", 0.9322, 0.1987, 0.7186], ["O", 0.0607, 0.0915, 0.6928], ["O", 0.6068, 0.3388, 0.0509], ["Sr", 0.6994, 0.6109, 0.5709], ["O", 0.746, 0.4242, 0.4179], ["Sc", 0.2209, 0.0516, 0.6754], ["O", 0.6969, 0.9879, 0.1329], ["Sc", 0.2585, 0.0856, 0.0619], ["Sc", 0.9945, 0.2077, 0.144], ["Sr", 0.0188, 0.0718, 0.4694], ["Sc", 0.4235, 0.1108, 0.862], ["O", 0.3128, 0.4398, 0.5889], ["O", 0.9406, 0.5278, 0.3032], ["O", 0.8556, 0.0967, 0.835], ["O", 0.7985, 0.6118, 0.1351], ["Sc", 0.3771, 0.6052, 0.941], ["Sr", 0.9522, 0.3425, 0.3888], ["O", 0.4682, 0.0153, 0.4029], ["Sr", 0.7052, 0.8101, 0.2324], ["Sr", 0.3904, 0.9112, 0.2257], ["O", 0.6456, 0.9828, 0.5831]]}, "structure_after_r2scan": {"lattice_angstrom": [[11.803, 0.026, 0.021], [0.026, 11.865, -0.04], [0.021, -0.04, 12.059]], "sites_fractional": [["Sr", 0.5396, 0.1393, 0.1144], ["Sr", 0.4481, 0.9201, 0.5817], ["O", 0.5355, 0.2703, 0.8117], ["Sc", 0.7855, 0.0797, 0.2337], ["Sc", 0.6261, 0.0818, 0.4376], ["O", 0.0365, 0.6279, 0.0635], ["Sr", 0.3043, 0.8574, 0.8663], ["Sc", 0.9543, 0.5121, 0.1496], ["O", 0.7397, 0.9743, 0.3522], ["O", 0.6364, 0.2286, 0.5302], ["Sr", 0.2718, 0.3403, 0.164], ["O", 0.8117, 0.7431, 0.6606], ["Sr", 0.3918, 0.6259, 0.2341], ["Sc", 0.1271, 0.6489, 0.925], ["O", 0.3247, 0.1316, 0.2184], ["O", 0.1637, 0.2613, 0.3931], ["O", 0.2669, 0.7034, 0.0197], ["Sr", 0.1964, 0.82, 0.4823], ["O", 0.2439, 0.884, 0.6771], ["O", 0.0047, 0.8795, 0.5042], ["Sc", 0.3168, 0.1418, 0.3861], ["Sr", 0.5481, 0.8649, 0.9921], ["Sr", 0.6672, 0.124, 0.7292], ["O", 0.5057, 0.4921, 0.8654], ["O", 0.9454, 0.3425, 0.1386], ["O", 0.532, 0.7628, 0.1599], ["O", 0.3975, 0.2844, 0.4202], ["O", 0.7533, 0.8542, 0.9251], ["Sc", 0.4769, 0.3522, 0.9599], ["O", 0.78, 0.3135, 0.7428], ["Sr", 0.9555, 0.6297, 0.4794], ["O", 0.1224, 0.6561, 0.5761], ["Sc", 0.7637, 0.343, 0.567], ["O", 0.9444, 0.1338, 0.2887], ["Sc", 0.7619, 0.5515, 0.305], ["Sr", 0.5795, 0.3484, 0.3484], ["Sr", 0.8039, 0.8732, 0.5076], ["Sr", 0.1388, 0.4964, 0.682], ["O", 0.4026, 0.4772, 0.0646], ["Sc", 0.2663, 0.3904, 0.4355], ["O", 0.0113, 0.3404, 0.79], ["O", 0.8789, 0.4836, 0.6077], ["Sr", 0.62, 0.5416, 0.0669], ["Sr", 0.1931, 0.2609, 0.8564], ["Sc", 0.7597, 0.0167, 0.9686], ["Sr", 0.4532, 0.2972, 0.6183], ["O", 0.3383, 0.1697, 0.7216], ["O", 0.896, 0.2266, 0.556], ["O", 0.2717, 0.7956, 0.2917], ["O", 0.4758, 0.9686, 0.779], ["O", 0.2384, 0.0449, 0.5046], ["O", 0.3944, 0.9828, 0.0421], ["O", 0.8742, 0.1105, 0.0657], ["O", 0.5278, 0.7329, 0.6011], ["O", 0.6003, 0.5314, 0.2655], ["O", 0.2784, 0.48, 0.3053], ["Sr", 0.8116, 0.2935, 0.9825], ["Sc", 0.6386, 0.4124, 0.7922], ["O", 0.1098, 0.0096, 0.1015], ["O", 0.6075, 0.45, 0.6386], ["Sr", 0.6387, 0.8209, 0.7476], ["O", 0.0801, 0.8088, 0.8953], ["O", 0.7673, 0.4984, 0.8828], ["O", 0.375, 0.2224, 0.9905], ["Sr", 0.0205, 0.7857, 0.6961], ["Sr", 0.8616, 0.6839, 0.9413], ["Sr", 0.0359, 0.0076, 0.9056], ["O", 0.2542, 0.5624, 0.8363], ["Sr", 0.4216, 0.5913, 0.6888], ["Sr", 0.1397, 0.8047, 0.1431], ["O", 0.7728, 0.6947, 0.3898], ["O", 0.6601, 0.1767, 0.2823], ["O", 0.2395, 0.0561, 0.8831], ["O", 0.6116, 0.0797, 0.9291], ["O", 0.0012, 0.5928, 0.8156], ["O", 0.1445, 0.2278, 0.0474], ["O", 0.4696, 0.721, 0.8698], ["Sc", 0.8941, 0.4667, 0.7686], ["Sc", 0.932, 0.2067, 0.7199], ["O", 0.0701, 0.1059, 0.7092], ["O", 0.6165, 0.3323, 0.0446], ["Sr", 0.6879, 0.6153, 0.558], ["O", 0.7584, 0.4222, 0.4164], ["Sc", 0.2259, 0.0499, 0.6761], ["O", 0.6909, 0.9843, 0.1244], ["Sc", 0.2589, 0.088, 0.0587], ["Sc", 0.0156, 0.1614, 0.1394], ["Sr", 0.0339, 0.0831, 0.471], ["Sc", 0.4289, 0.1078, 0.8558], ["O", 0.3087, 0.4412, 0.59], ["O", 0.9481, 0.524, 0.3089], ["O", 0.8508, 0.1003, 0.8324], ["O", 0.8033, 0.5943, 0.1375], ["Sc", 0.379, 0.5994, 0.9438], ["Sr", 0.9513, 0.3264, 0.3626], ["O", 0.4654, 0.0369, 0.4057], ["Sr", 0.7111, 0.8059, 0.2275], ["Sr", 0.4132, 0.9199, 0.2397], ["O", 0.6463, 0.9869, 0.5797]]}, "run_times": ["r²SCAN and HSE06 on the channel's crystal in our DFT code (8 atoms): 8 s on 16 vCPUs (Intel Xeon).", "melt and quench of the insulator on the channel with PET-MAD, 10 runs (279 atoms): 1,026 to 2,203 s each on 16 vCPUs (AMD EPYC).", "r²SCAN relaxation of the stack in our DFT code, 10 runs (375 atoms): 272 to 489 s each on 16 vCPUs (AMD EPYC, Intel Xeon).", "melt, quench and vibrations of the glass with PET-MAD, on its energy's gradient, 6 runs (99 atoms): 3,382 to 3,461 s each on 4 vCPUs (AMD EPYC).", "r²SCAN relaxation of the glass in our DFT code, 6 runs (99 atoms): 219 to 366 s each on 16 vCPUs (AMD EPYC, Intel Xeon).", "levels of the glass in our DFT code, once with HSE06 and twice with dielectric-dependent PBE0, 6 runs (99 atoms): 229 to 438 s each on 16 vCPUs (AMD EPYC, Intel Xeon)."]}